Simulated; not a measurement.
{"series": "C on B in BAs", "what_changes": "the dopant's concentration, and with it the shape of its ordered array", "about": "These values are gathered from the members' own records, and the series may have further members that aren't given here. A pair of members is compared in the methods that have both. The methods disagree on it if two put it in opposite orders, each by more than any stated margin, and it's otherwise too close to tell if one is within that margin. Signs are counted likewise. A percentage is null where the mean size is within the margin. Agreement between methods doesn't show that they're right.", "quantities": [{"quantity": "free electrons for each dopant, with holes negative", "methods_and_checks": ["Plane-wave PAW calculations in VASP 6.6.1 (our patched build) of ordered supercells with the undoped lattice, on r²SCAN's structures (with rVV10 in a layered host), with no spin–orbit coupling. Our own script unfolds their bands onto the host's."], "members": [{"member": "1.56% of the B sites (5.7×10²⁰ cm⁻³)", "note": "In r²SCAN, TASK and LAK its carriers are neither clearly free nor clearly bound.", "HSE06": 1.0}, {"member": "3.12% of the B sites (1.1×10²¹ cm⁻³)", "note": "In TASK its carriers are neither clearly free nor clearly bound.", "HSE06": 1.0, "r²SCAN": 1.0, "LAK": 1.0}, {"member": "6.25% of the B sites (2.3×10²¹ cm⁻³)", "note": "In HSE06, r²SCAN, TASK and LAK its effect on the Fermi level is uncertain. In TASK and LAK it mixes so much with the band that its mass is rough.", "HSE06": 1.0, "r²SCAN": 1.0, "TASK": 1.0, "LAK": 1.0}], "agreement": {"margin": 0.15, "all methods": {"on_each_member's_sign": {"agree": 2, "disagree": 0}, "on_each_pair's_order": {"agree": 0, "disagree": 0, "too_close_to_tell": 1}}, "r²SCAN against HSE06": {"on_each_member's_sign": {"agree": 2, "disagree": 0}, "on_each_pair's_order": {"agree": 0, "disagree": 0, "too_close_to_tell": 1}, "mean_difference": 0.0, "mean_absolute_difference_as_percent_of_the_mean_size": 0.0, "mean_absolute_difference_in_changes_between_members_as_percent_of_their_mean_size": null}, "LAK against HSE06": {"on_each_member's_sign": {"agree": 2, "disagree": 0}, "on_each_pair's_order": {"agree": 0, "disagree": 0, "too_close_to_tell": 1}, "mean_difference": 0.0, "mean_absolute_difference_as_percent_of_the_mean_size": 0.0, "mean_absolute_difference_in_changes_between_members_as_percent_of_their_mean_size": null}}}, {"quantity": "the change in the gap between the host's band edges, at the undoped lattice, in eV", "methods_and_checks": ["Plane-wave PAW calculations in VASP 6.6.1 (our patched build) of ordered supercells with the undoped lattice, on r²SCAN's structures (with rVV10 in a layered host), with no spin–orbit coupling. Our own script unfolds their bands onto the host's. None of these functionals has the carriers' dynamical screening, which narrows a real doped crystal's gap, and only the hybrid has part of their exchange. The gap's narrowing by carriers missed our check: for Si in β-Ga₂O₃ and Zn in GaAs, HSE06 gave only about 12% of that inferred from measurements, and the meta-GGAs about 5%. For 11 isovalent dopants in tetrahedral hosts and In₂O₃, HSE06's change of gap, with the lattice free, always had the measured sign, and a median error of 0.02 eV, or 18% (15 to 34% in the meta-GGAs). It missed our check on the differences between one host's dopants. The array's shape matters. For 147 dopants in two shapes of cell, scaled to one concentration, r²SCAN's change of gap differed by a median of 0.012 eV (28% of it), and for one in ten by over 0.04 eV, or more than its own size. The edges are the host's own, at Γ and at 0.80 of the way from Γ to X, and each is the mean of any states that the dopant splits, at one k-point of the cell. Its own states, a split-off one or another valley may lie further into the gap."], "members": [{"member": "1.56% of the B sites (5.7×10²⁰ cm⁻³)", "note": "In r²SCAN, TASK and LAK its carriers are neither clearly free nor clearly bound.", "HSE06": -0.062, "r²SCAN": -0.045, "TASK": -0.058, "LAK": -0.051}, {"member": "3.12% of the B sites (1.1×10²¹ cm⁻³)", "note": "In TASK its carriers are neither clearly free nor clearly bound.", "HSE06": -0.068, "r²SCAN": -0.052, "TASK": -0.072, "LAK": -0.061}, {"member": "6.25% of the B sites (2.3×10²¹ cm⁻³)", "note": "In HSE06, r²SCAN, TASK and LAK its effect on the Fermi level is uncertain. In TASK and LAK it mixes so much with the band that its mass is rough.", "HSE06": -0.134, "r²SCAN": -0.083, "TASK": -0.125, "LAK": -0.104}], "agreement": {"margin": 0.01, "all methods": {"on_each_member's_sign": {"agree": 3, "disagree": 0}, "on_each_pair's_order": {"agree": 2, "disagree": 0, "too_close_to_tell": 1}}, "r²SCAN against HSE06": {"on_each_member's_sign": {"agree": 3, "disagree": 0}, "on_each_pair's_order": {"agree": 2, "disagree": 0, "too_close_to_tell": 1}, "mean_difference": 0.028, "mean_absolute_difference_as_percent_of_the_mean_size": 31.8, "mean_absolute_difference_in_changes_between_members_as_percent_of_their_mean_size": 48.6}, "TASK against HSE06": {"on_each_member's_sign": {"agree": 3, "disagree": 0}, "on_each_pair's_order": {"agree": 2, "disagree": 0, "too_close_to_tell": 1}, "mean_difference": 0.003, "mean_absolute_difference_as_percent_of_the_mean_size": 6.4, "mean_absolute_difference_in_changes_between_members_as_percent_of_their_mean_size": 18.1}, "LAK against HSE06": {"on_each_member's_sign": {"agree": 3, "disagree": 0}, "on_each_pair's_order": {"agree": 2, "disagree": 0, "too_close_to_tell": 1}, "mean_difference": 0.016, "mean_absolute_difference_as_percent_of_the_mean_size": 18.2, "mean_absolute_difference_in_changes_between_members_as_percent_of_their_mean_size": 31.9}}}, {"quantity": "the change in the gap once the lattice is free, in eV", "methods_and_checks": ["Plane-wave PAW calculations in VASP 6.6.1 (our patched build) of ordered supercells with the undoped lattice, on r²SCAN's structures (with rVV10 in a layered host), with no spin–orbit coupling. Our own script unfolds their bands onto the host's. None of these functionals has the carriers' dynamical screening, which narrows a real doped crystal's gap, and only the hybrid has part of their exchange. The gap's narrowing by carriers missed our check: for Si in β-Ga₂O₃ and Zn in GaAs, HSE06 gave only about 12% of that inferred from measurements, and the meta-GGAs about 5%. For 11 isovalent dopants in tetrahedral hosts and In₂O₃, HSE06's change of gap, with the lattice free, always had the measured sign, and a median error of 0.02 eV, or 18% (15 to 34% in the meta-GGAs). It missed our check on the differences between one host's dopants. The array's shape matters. For 147 dopants in two shapes of cell, scaled to one concentration, r²SCAN's change of gap differed by a median of 0.012 eV (28% of it), and for one in ten by over 0.04 eV, or more than its own size. The edges are the host's own, at Γ and at 0.80 of the way from Γ to X, and each is the mean of any states that the dopant splits, at one k-point of the cell. Its own states, a split-off one or another valley may lie further into the gap. To that is added the undoped host's change of gap, in r²SCAN, under the strain that would free the doped cell."], "members": [{"member": "1.56% of the B sites (5.7×10²⁰ cm⁻³)", "note": "In r²SCAN, TASK and LAK its carriers are neither clearly free nor clearly bound.", "HSE06": -0.063, "r²SCAN": -0.047, "TASK": -0.06, "LAK": -0.053}, {"member": "3.12% of the B sites (1.1×10²¹ cm⁻³)", "note": "In TASK its carriers are neither clearly free nor clearly bound.", "HSE06": -0.072, "r²SCAN": -0.055, "TASK": -0.076, "LAK": -0.064}, {"member": "6.25% of the B sites (2.3×10²¹ cm⁻³)", "note": "In HSE06, r²SCAN, TASK and LAK its effect on the Fermi level is uncertain. In TASK and LAK it mixes so much with the band that its mass is rough.", "HSE06": -0.14, "r²SCAN": -0.089, "TASK": -0.132, "LAK": -0.111}], "agreement": {"margin": 0.01, "all methods": {"on_each_member's_sign": {"agree": 3, "disagree": 0}, "on_each_pair's_order": {"agree": 2, "disagree": 0, "too_close_to_tell": 1}}, "r²SCAN against HSE06": {"on_each_member's_sign": {"agree": 3, "disagree": 0}, "on_each_pair's_order": {"agree": 2, "disagree": 0, "too_close_to_tell": 1}, "mean_difference": 0.028, "mean_absolute_difference_as_percent_of_the_mean_size": 30.5, "mean_absolute_difference_in_changes_between_members_as_percent_of_their_mean_size": 45.5}, "TASK against HSE06": {"on_each_member's_sign": {"agree": 3, "disagree": 0}, "on_each_pair's_order": {"agree": 2, "disagree": 0, "too_close_to_tell": 1}, "mean_difference": 0.00233, "mean_absolute_difference_as_percent_of_the_mean_size": 5.5, "mean_absolute_difference_in_changes_between_members_as_percent_of_their_mean_size": 15.6}, "LAK against HSE06": {"on_each_member's_sign": {"agree": 3, "disagree": 0}, "on_each_pair's_order": {"agree": 2, "disagree": 0, "too_close_to_tell": 1}, "mean_difference": 0.0157, "mean_absolute_difference_as_percent_of_the_mean_size": 17.1, "mean_absolute_difference_in_changes_between_members_as_percent_of_their_mean_size": 27.3}}}, {"quantity": "the lattice's mean linear strain over the dopants' density, in Å³", "methods_and_checks": ["r²SCAN in VASP 6.6.1 (our patched build): the stress of an ordered supercell, relaxed at the undoped lattice, over the host's stiffness. Against measured lattices, for 17 dopants in Si, Ge, diamond, GaAs, GaSb and two oxides, the median error in the strain over the dopants' density was 0.25 Å³, or 9%, with every sign right, which passed our check. In those oxides, Nb's in SrTiO₃ was 1% too large, and Sn's in In₂O₃ 37% too small. It has no layered host."], "members": [{"member": "1.56% of the B sites (5.7×10²⁰ cm⁻³)", "note": "In r²SCAN, TASK and LAK its carriers are neither clearly free nor clearly bound.", "r²SCAN": -0.96}, {"member": "3.12% of the B sites (1.1×10²¹ cm⁻³)", "note": "In TASK its carriers are neither clearly free nor clearly bound.", "r²SCAN": -0.94}, {"member": "6.25% of the B sites (2.3×10²¹ cm⁻³)", "note": "In HSE06, r²SCAN, TASK and LAK its effect on the Fermi level is uncertain. In TASK and LAK it mixes so much with the band that its mass is rough.", "r²SCAN": -0.92}]}]}